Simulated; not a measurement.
{"property": "adsorption energy", "adsorbate": "AcOH", "adsorbate_name": "acetic acid", "adsorbate_formula": "C2H4O2", "surface": "bare amorphous Al₂O₃", "series": ["Adsorption of AcOH on bare Al₂O₃, changing its form and face", "Adsorption of AcOH on amorphous Al₂O₃, changing how the surface is ended"], "definition": "The energy of the slab with one adsorbate, less those of the relaxed clean slab and the free adsorbate, so that a negative one means binding. It has no zero-point, thermal or spin–orbit term.", "method": "Plane-wave PAW DFT, with a dipole correction and Gaussian smearing of 0.01 eV, extrapolated to none. r²SCAN+rVV10 relaxed the slabs at a cutoff of 570 eV with the Γ point. rev-vdW-DF2, RPBE-D3, HSE06-D3 and ωB97M-V are self-consistent single points on those structures, at 510 eV (570 for ωB97M-V). D3 is the dftd3 library's, with zero damping for RPBE and Becke–Johnson damping for HSE06. The free adsorbate is in a box, at Γ. The DFT code's cutoffs are the middle of a smooth edge, and its single points have its search for lower electronic states. The slab's runs have no spin, and that with the adsorbate was tested for a magnetic state.", "slab": "The slab was cut from a glass that the learned potential PET-MAD-S 1.6 quenched from the melt, and that r²SCAN+rVV10 relaxed to zero stress. Its lower part is held, and carries three split water molecules. That potential placed the water, and annealed the slab, and r²SCAN+rVV10 then chose among several forms. Its cell has 36 Al, 57 O and 6 H, and one adsorbate on one side, which is 0.90 per nm².", "search": "The learned potential PET-MAD with D3 and another learned potential proposed poses from 240 starts and 48 further moves. DFT took a few steps in 12 trials, and went on to relax 5. The search was for the whole molecule, and didn't look for its reactions, whose products may lie much lower. Starts were put in contact, so a barrier may lie between the gas and a structure here.", "known_errors": "Against 25 measured energies of small molecules on bare MgO, TiO₂ and ZnO, r²SCAN+rVV10 passed our check. It missed them by 0.12 eV on average (20% of their mean), always binding too strongly, and changes between like cases by 0.08 eV (23%). The other methods' errors in the energies were 9% in rev-vdW-DF2, 17% in RPBE-D3, 24% in HSE06-D3 and 19% in ωB97M-V. None of those faces was a glass, so this case counts as unchecked. In 76 adsorptions of molecules on silicon and, less often, its oxide and nitride, mostly weak ones, the mean differences from our values corrected to CCSD(T) were 8% (0.05 eV) for r²SCAN+rVV10, 10% for rev-vdW-DF2, 12% for ωB97M-V, 15% for RPBE-D3 and 17% for HSE06-D3. In 70 random cases, two searches that were at least as thorough as this one differed by over 0.05 eV in five (by up to 1.2 eV, or about 50%), and in a sixth only one of them found a minimum with the molecule whole. So a lower structure is missed in a few per cent or more. In 25 cases, 1.3 to 2 times the area moved the energy by 0.02 eV on average (1%), and 0.19 at most. In 27 cases on nine crystalline faces, a slab half as thick again moved it by 0.01 eV on average (1%) and 0.08 at most, but on rutile TiO₂(110) the thickness moved it by up to 0.3 eV (12%). ", "notes": ["This is one patch of 1.1 nm² of one glass, whose sites differ from each other and from other patches'."], "adsorption_energy_eV": {"r²SCAN+rVV10": -1.95, "rev-vdW-DF2": -1.76, "RPBE-D3": -1.53, "HSE06-D3": -1.87, "ωB97M-V": -1.87}, "agreement": "The 5 functionals agree on the sign. They span 0.42 eV, or 22% of r²SCAN+rVV10's value.", "lower_product_from_another_start": {"about": "So in r²SCAN+rVV10 the whole adsorbate is at best metastable. The barrier to this wasn't calculated and may be high, and other products may lie lower.", "binding": "It is split into C2H3O2 (bonded to the surface's Al) and H (bonded to the surface's O). Within the adsorbate 1 O–H bond opened.", "energy_from_the_same_zero_eV": {"r²SCAN+rVV10": -2.47, "rev-vdW-DF2": -2.26, "RPBE-D3": -2.11, "HSE06-D3": -2.44, "ωB97M-V": -2.37}}, "log10_of_the_desorption_rate_per_s": {"about": "Only an estimate, which takes the binding energy for the barrier. Its prefactor of 1e16 per second is assumed, and could be off by two or three powers of ten. Each 0.1 eV of error in the energy is about another, and r²SCAN+rVV10 mostly binds too strongly, so the true rate is probably higher, and may lie outside the range. A reaction may come first.", "150 °C": {"r²SCAN+rVV10": -7, "range_over_the_functionals": [-7, -2]}, "300 °C": {"r²SCAN+rVV10": -1, "range_over_the_functionals": [-1, 3]}}, "in_r²SCAN+rVV10": {"geometry": {"about": "A bond here is a distance within 0.4 Å of the sum of two covalent radii, or 0.3 Å with H.", "binding": "1 of its O is bonded to 1 Al of the surface. It donates 1 hydrogen bond. Within the slab 1 Al–O bond formed.", "bonds_to_the_surface": {"adsorbate O (which had bonds to 1 C) to surface Al (which had bonds to 4 O)": {"ang": [1.89], "bond_index_ICOBI": [0.43]}}, "hydrogen_bonds_ang": [{"adsorbate O–H···O": 1.48}], "height_of_its_lowest_O_over_the_outermost_O_ang": 0.18, "its_most_changed_bonds_free_and_adsorbed_ang": {"O–H": [[0.968, 1.053]], "C–O": [[1.356, 1.287], [1.203, 1.261]], "C–C": [[1.496, 1.479]]}, "largest_move_in_the_slab_but_for_H_ang": {"O": 0.64}, "shortest_distance_to_its_periodic_images_ang": 7.17}, "parts_of_the_energy_eV": {"straining_the_slab": 0.52, "straining_the_adsorbate": 0.39, "joining_the_two_in_those_shapes": -2.86}, "rVV10's_term_within_the_whole_eV": -0.26, "bader_charges_e": {"net_on_the_adsorbate's_atoms": -0.06, "at_its_closest_bonds_before_and_after": {"adsorbate O (which had bonds to 1 C)": [-1.23, -1.37], "surface Al (which had bonds to 4 O)": [2.56, 2.59]}}, "dipole_of_the_free_adsorbate_debye": 1.77, "shift_of_the_vacuum_level_on_adsorption_eV": -0.84, "other_relaxed_structures": [{"binding": "1 of its O is bonded to 1 Al of the surface. It donates 1 hydrogen bond. Within the slab 1 Al–O bond formed.", "closest_bonds": ["adsorbate O (which had bonds to 1 C) to surface Al (which had bonds to 4 O), 1.88 Å"], "energy_from_the_same_zero_eV": -1.83}, {"binding": "2 of its O are each bonded to 1 Al of the surface; 1 of its C is bonded to 1 O of the surface.", "closest_bonds": ["adsorbate O (which had bonds to 1 C) to surface Al (which had bonds to 3 O), 1.81 Å", "adsorbate C (which had bonds to 1 C and 2 O) to surface O (which had bonds to 2 Al), 1.43 Å"], "energy_from_the_same_zero_eV": -1.56}], "structure": {"about": "In Å, from the slab's nearest atom, with z along the outward normal.", "cell_ang": [[10.363, 0.0, 0.0], [-0.074, 10.699, 0.0], [0.0, 0.0, 31.0]], "adsorbate": ["C -2.96 -1.91 2.46", "C -1.73 -1.50 1.76", "O -1.31 -2.17 0.78", "O -1.13 -0.44 2.16", "H -3.03 -1.46 3.44", "H -3.03 -3.00 2.51", "H -3.80 -1.56 1.85", "H -0.45 -0.17 1.40"], "nearest_atoms_of_the_slab": ["O 0.00 0.00 0.00", "Al -0.02 -1.69 -0.52", "Al -0.99 1.50 -0.37", "O 0.46 -3.40 -0.71", "O -1.16 -1.54 -2.00", "O 0.06 2.56 0.59", "O -3.78 -2.47 -0.91", "O -2.62 0.38 -0.55", "Al -2.83 -1.04 -1.59", "Al -0.74 -4.37 -1.45", "O -5.76 -0.41 -0.58", "O -2.27 -5.03 -0.88", "Al 1.20 0.34 -1.61", "O 1.62 -1.34 -1.27", "Al -3.84 -4.23 -1.10", "Al -5.29 -1.67 -1.63", "O -0.17 1.52 -1.99", "O 2.36 1.33 -0.69", "Al 1.65 2.73 0.10"]}}, "orbital_levels_from_the_vacuum_eV": {"about": "A thin slab's edges differ from a thick crystal's, and may be those of either face. An empty level within 1.2 eV of the vacuum is left out.", "r²SCAN+rVV10": {"clean_slab_over_the_whole_zone": {"highest_filled": -7.2, "lowest_empty": -2.87}, "free_adsorbate": {"highest_filled": -6.82}, "with_the_adsorbate_on_the_mesh": {"highest_filled": -6.5, "lowest_empty": -2.09, "shares_of_those_on_the_adsorbate": [0.0, 0.63]}}, "HSE06": {"clean_slab_over_the_whole_zone": {"highest_filled": -8.03, "lowest_empty": -2.64}, "free_adsorbate": {"highest_filled": -7.8}, "with_the_adsorbate_on_the_mesh": {"highest_filled": -7.33, "lowest_empty": -1.79, "shares_of_those_on_the_adsorbate": [0.0, 0.09]}}}, "runs_below": "They are those on the slab with its adsorbate, and any that ran out of memory. The references' had like inputs, and are left out with their warnings. The first steps were stopped after six on purpose, which the DFT code can call a failure.", "run_times": ["relaxations with a learned potential, and not DFT (107 atoms): 38 s on one shared H100.", "search for poses with the learned potential PET-MAD-S 1.6.0 and D3 (107 atoms): 1,440 s on 16 vCPUs (AMD EPYC).", "r²SCAN+rVV10 first steps from several poses in the DFT code, 4 runs (107 atoms): 158 to 856 s each on 8 vCPUs (Intel Xeon).", "r²SCAN+rVV10 relaxation, 5 runs (107 atoms): 96 to 203 s each on 8 vCPUs (AMD EPYC, Intel Xeon).", "r²SCAN+rVV10 single point, 4 runs (107 atoms): 60 to 266 s each on 8 vCPUs (AMD EPYC, Intel Xeon).", "rev-vdW-DF2 and RPBE single points, 2 runs (107 atoms): 60 to 63 s each on 8 vCPUs (Intel Xeon).", "HSE06 single point, 2 runs (107 atoms): 240 to 319 s each on 8 vCPUs (Intel Xeon).", "ωB97M-V single point, 2 runs (107 atoms): 568 to 1,076 s each on 8 vCPUs (AMD EPYC, Intel Xeon)."]}